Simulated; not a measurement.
{"title": "H* + H* → H₂(g), at two neighbouring top atoms (Ga–H and Ga–H) on H-covered GaN(0001), strained by +1.5% in its plane", "sort": "recombinative desorption", "process": "epitaxy on GaN from the vapour, or its doping, pretreatment or contamination", "equation": "H* + H* → H₂(g)", "surface": "H-covered GaN(0001), strained by +1.5% in its plane: the face that ends in Ga. Three top atoms in four bear H. The site is two neighbouring top atoms (Ga and Ga), which each bear H. In the equation, * marks a group on the surface.", "series": [{"series": "recombinative desorption, as the strain changes (reaction: H* + H* → H₂(g); crystal: GaN; face: (0001); cover of the other sites: H; at two neighbouring top atoms (Ga–H and Ga–H), with one top atom in four uncovered)", "what_changes": "the strain", "here": "strained by +1.5% in its plane"}, {"series": "recombinative desorption, as the reaction changes (crystal: GaN; face: (0001); cover of the other sites: H; site: two neighbouring top atoms; strain: strained by +1.5% in its plane)", "what_changes": "the reaction", "here": "H* + H* → H₂(g), at two neighbouring top atoms (Ga–H and Ga–H), with one top atom in four uncovered"}], "method": {"slab": "The slab has 8 atomic layers, and was built, before its strain, at the bulk's r²SCAN+rVV10 lattice constants. Its lowest two layers are held, as is the underside's ending of H on three dangling bonds in four and BF₃ on the fourth. The top's reconstruction and cover were chosen, and weren't tested against others. For this record DFT relaxed all but the 45 held atoms of the slab's 126 (Ga₄₈B₃N₄₈H₁₈F₉), in a periodic cell of 11.17 by 11.17 Å at 120° (1.08 nm²) that is 25 Å high.", "dft": "Plane-wave PAW DFT in our DFT code, with a cutoff of 570 eV (around which the plane waves fade out), a 2×2 mesh of k-points shifted from Γ by 0.5 and 0.5 of a step, Gaussian smearing of 0.02 eV and a dipole correction. Each gas is one molecule in a box, at the same cutoff. Structures were converged on r²SCAN+rVV10's own forces, to 0.03 eV/Å unless a doubt says otherwise, by our optimiser, in which a learned potential only chooses the next point. Each energy is then a single point with a search for lower electronic states, magnetic ones included. The values in HSE06-D3(BJ), rev-vdW-DF2 and RPBE are such single points on r²SCAN+rVV10's structures, and not those methods' own minima or saddles. RPBE has no dispersion term, so can put a state that dispersion binds, as it does a large adsorbed molecule, far too high.", "search": "Paths were searched with the potential PET-MAD (PET-MAD-S 1.6, learned from r²SCAN without spin), with D3(BJ) added. From 1 choice of reacting atoms it relaxed 95 poses with the bonds half made, tried to climb from 1 of them to saddles, and drove the bonds from 10 other starts, and found 11 paths, repeats included. One of the lowest paths was then tried in DFT. Each saddle has a negative curvature in DFT, and was followed down on both sides. A lower path, or another reaction altogether, may exist.", "zero_point_terms": "They are harmonic, from the vibrations of 9 atoms at and around the reacting bonds, with all the others held. Each is for r²SCAN+rVV10's own states, and needn't suit a method whose value is between others."}, "known_errors": ["This sort of step missed our check against measurements. Against 6 measured barriers to the desorption of H₂ from Si, Ge and diamond, and of HCl and HBr from Ge, with zero-point terms added and the lowest of our mechanisms for each, r²SCAN+rVV10 was off by 0.33 eV on average (15% of their mean size), and too high in 4. On the same structures the error was 0.34 eV (15%) in HSE06-D3(BJ), 0.43 eV (19%) in rev-vdW-DF2, 0.49 eV (21%) in RPBE. Of 8 differences over 0.3 eV between those cases, r²SCAN+rVV10 had the right sign in 8, and was off by 0.63 eV (39%) on average. Most of the references rest on desorption peaks with an assumed prefactor, and are uncertain by about 15%. The largest misses, on diamond, are each for one mechanism. ", "In 94 random steps of this kind, a second search with two to four times the tries found a path more than 0.1 eV lower, or one with no barrier, in 6, where barriers averaged 1.0 eV. Six slower ones hadn't ended, and neither search can find a mechanism that wasn't among its routes.", "On our structures, mostly of non-metals, VASP's single points repeated 133 of r²SCAN+rVV10's barriers to 0.008 eV on average (1% of their mean size), and 159 reaction energies to 0.012 eV (1%). A finer k-mesh moved such values by under 0.01 eV on average (under 1%), and by 0.17 eV at most.", "Energies are electronic ones, extrapolated to no smearing, with no zero-point, thermal or entropy terms and no spin–orbit coupling. They hold for this slab and coverage, and the slab's size wasn't varied for this case."], "reacting_bonds": {"site_and_mechanism": "the two groups join and leave", "bonds_to_form": ["H125–H126"], "bonds_to_break": ["Ga6–H125", "Ga3–H126"]}, "outcome": "One saddle was found on the path.", "values": [{"quantity": "barrier", "definition": "The energy of the saddle less that of the surface before the step.", "eV": {"r²SCAN+rVV10": 2.51, "HSE06-D3(BJ)": 2.64, "rev-vdW-DF2": 2.35, "RPBE": 2.28}, "agreement": "The slab's 3 methods with dispersion span 0.29 eV, or 12% of r²SCAN+rVV10's value.", "zero_point_term_to_add_eV": {"r²SCAN+rVV10": -0.09}}, {"quantity": "reverse barrier", "definition": "The energy of the saddle less that of the path's end.", "eV": {"r²SCAN+rVV10": 0.35, "HSE06-D3(BJ)": 0.33, "rev-vdW-DF2": 0.3, "RPBE": 0.27}, "agreement": "The slab's 3 methods with dispersion span 0.05 eV, or 14% of r²SCAN+rVV10's value.", "zero_point_term_to_add_eV": {"r²SCAN+rVV10": -0.02}}, {"quantity": "reaction energy", "definition": "The energy of the products apart less that of the surface before the step. It's negative where the step releases energy. The surface after is the lowest of 2 relaxed forms.", "eV": {"r²SCAN+rVV10": 2.38, "HSE06-D3(BJ)": 2.54, "rev-vdW-DF2": 2.18, "RPBE": 1.96}, "agreement": "The slab's 3 methods with dispersion agree on the sign, and span 0.36 eV, or 15% of r²SCAN+rVV10's value. RPBE, without dispersion, has the same sign as r²SCAN+rVV10.", "zero_point_term_to_add_eV": {"r²SCAN+rVV10": -0.14}}, {"quantity": "reaction energy before anything leaves", "definition": "The energy of the path's end less that of the surface before the step.", "eV": {"r²SCAN+rVV10": 2.16, "HSE06-D3(BJ)": 2.31, "rev-vdW-DF2": 2.05, "RPBE": 2.01}, "agreement": "The slab's 3 methods with dispersion agree on the sign, and span 0.26 eV, or 12% of r²SCAN+rVV10's value. RPBE, without dispersion, has the same sign as r²SCAN+rVV10.", "zero_point_term_to_add_eV": {"r²SCAN+rVV10": -0.07}}, {"quantity": "desorption energy of what leaves", "definition": "The energy of the products apart less that of the path's end. It includes the surface's relaxation afterwards, and no barrier to it was searched for.", "eV": {"r²SCAN+rVV10": 0.21, "HSE06-D3(BJ)": 0.23, "rev-vdW-DF2": 0.14, "RPBE": -0.05}, "agreement": "The slab's 3 methods with dispersion agree on the sign, and span 0.09 eV, or 43% of r²SCAN+rVV10's value. RPBE, without dispersion, has the opposite sign to r²SCAN+rVV10.", "zero_point_term_to_add_eV": {"r²SCAN+rVV10": -0.07}}], "rate_constants": {"about": "log₁₀ of rates in s⁻¹ over one saddle at one site, by harmonic transition-state theory. Each takes its method's energies, and r²SCAN+rVV10's quantum vibrations of the atoms that the zero-point terms cover, with those under 50 cm⁻¹ raised to that. The spread is that of the methods with dispersion. It isn't the whole error, since tunnelling, other paths, anharmonic motion and the other atoms' entropy are left out. None is given where a barrier is too low for the theory, or from a molecule that the method binds by under 3kT. They haven't been checked against measurements, and aren't rates of growth or etching.", "tables": [{"of": "From the surface before the step over the saddle.", "rates": [{"celsius": 700, "log10_per_second": {"r²SCAN+rVV10": 2.0, "HSE06-D3(BJ)": 1.3, "rev-vdW-DF2": 2.8, "RPBE": 3.2}, "spread_in_decades": 1.5}, {"celsius": 900, "log10_per_second": {"r²SCAN+rVV10": 4.2, "HSE06-D3(BJ)": 3.7, "rev-vdW-DF2": 4.9, "RPBE": 5.2}, "spread_in_decades": 1.2}, {"celsius": 1100, "log10_per_second": {"r²SCAN+rVV10": 5.8, "HSE06-D3(BJ)": 5.4, "rev-vdW-DF2": 6.4, "RPBE": 6.7}, "spread_in_decades": 1.0}]}]}, "states": {"about": "All of these are r²SCAN+rVV10's, unless a key names another method. An atom's number is its place in the cell, and a bonded neighbour is any atom within about 1.3 times the sum of the covalent radii, which at a saddle can be a mere contact. Energies count from the surface before the step, with any arriving gas far away. An imaginary wavenumber is from DFT's curvature along a direction that the optimiser's model gave, so its size is a lower limit. Stiff vibrations are the harmonic ones above 1300 cm⁻¹, of the atoms around the reacting bonds alone. Atoms' moments are Hirshfeld's. A slab's gap and edges are those of the whole thin slab at its k-points, surface states and underside included, so they aren't the material's own. Those points omit Γ, so they can overstate even the slab's gap, and serve only to compare states. Where a molecule has no bound empty level, its LUMO is a state of its box. The dipole is the whole cell's, and is positive where its positive end is on top.", "in_order": [{"state": "the surface before the step", "is": "a minimum", "energy_eV": 0.0, "lengths_Å": {"H125–H126": 3.24, "Ga6–H125": 1.55, "Ga3–H126": 1.55}, "stiff_vibrations_per_cm": [1986, 1994], "bonded_neighbours_Å": {"Ga3": "H126 1.55, N17 1.98, N15 2.01, N13 2.01", "Ga6": "H125 1.55, N17 1.98, N16 2.01, N20 2.01", "H125": "Ga6 1.55", "H126": "Ga3 1.55"}, "bader_charges_e": {"Ga3": 1.49, "Ga6": 1.49, "H125": -0.37, "H126": -0.37}, "gap_eV": {"r²SCAN+rVV10": 3.18, "HSE06-D3(BJ)": 4.06}, "band_edges_from_the_vacuum_eV": {"r²SCAN+rVV10": {"highest_filled": -7.25, "lowest_empty": -4.07}, "HSE06-D3(BJ)": {"highest_filled": -7.78, "lowest_empty": -3.72}}, "dipole_e_Å": 0.58}, {"state": "the path's start", "is": "a minimum", "energy_eV": 0.0, "lengths_Å": {"H125–H126": 3.24, "Ga6–H125": 1.55, "Ga3–H126": 1.55}}, {"state": "the saddle", "is": "a saddle", "energy_eV": 2.51, "lengths_Å": {"H125–H126": 0.77, "Ga6–H125": 2.47, "Ga3–H126": 2.48}, "angles_deg": {"Ga6–H125–H126": 121, "Ga3–H126–H125": 119}, "imaginary_wavenumber_per_cm": 356, "stiff_vibrations_per_cm": [3755], "bonded_neighbours_Å": {"Ga3": "N17 1.99, N15 2.01, N13 2.02", "Ga6": "N17 2.00, N20 2.01, N16 2.02", "H125": "H126 0.77", "H126": "H125 0.77"}, "bader_charges_e": {"Ga3": 1.14, "Ga6": 1.14, "H125": -0.03, "H126": -0.03}, "moments_muB": {"cell": 0.0, "Ga3": 0.48, "Ga6": -0.48}, "gap_eV": {"r²SCAN+rVV10": 1.03, "HSE06-D3(BJ)": 1.53}, "dipole_e_Å": 0.65}, {"state": "the path's end", "is": "a minimum", "energy_eV": 2.16, "lengths_Å": {"H125–H126": 0.76, "Ga6–H125": 3.67, "Ga3–H126": 3.65}, "stiff_vibrations_per_cm": [4219], "bonded_neighbours_Å": {"Ga3": "N17 1.99, N13 2.02, N15 2.03", "Ga6": "N17 1.99, N16 2.02, N20 2.03", "H125": "H126 0.76", "H126": "H125 0.76"}, "bader_charges_e": {"Ga3": 1.11, "Ga6": 1.11, "H125": 0.01, "H126": 0.01}, "moments_muB": {"cell": 0.0, "Ga3": 0.52, "Ga6": -0.52}, "gap_eV": {"r²SCAN+rVV10": 1.26, "HSE06-D3(BJ)": 1.77}, "dipole_e_Å": 0.73}, {"state": "the surface after the step", "is": "a minimum", "bonded_neighbours_Å": {"Ga3": "N17 1.99, N13 2.02, N15 2.03", "Ga6": "N17 1.99, N16 2.02, N20 2.03"}, "bader_charges_e": {"Ga3": 1.12, "Ga6": 1.12}, "moments_muB": {"cell": 0.0, "Ga3": 0.52, "Ga6": -0.52}, "gap_eV": {"r²SCAN+rVV10": 1.21, "HSE06-D3(BJ)": 1.71}, "band_edges_from_the_vacuum_eV": {"r²SCAN+rVV10": {"highest_filled": -5.25, "lowest_empty": -4.04}, "HSE06-D3(BJ)": {"highest_filled": -5.42, "lowest_empty": -3.72}}, "dipole_e_Å": 0.63}, {"state": "the leaving gas", "is": "a molecule of H₂", "lengths_Å": {"H125–H126": 0.74}, "stiff_vibrations_per_cm": [4432], "bonded_neighbours_Å": {"H125": "H126 0.74", "H126": "H125 0.74"}, "bader_charges_e": {"H125": 0.0, "H126": 0.0}, "homo_lumo_gap_eV": {"r²SCAN+rVV10": 10.91, "HSE06-D3(BJ)": 11.49}}]}, "structures": {"about": "Positions in Å of the reacting groups and the atoms that hold them, with the vacuum along +z. The slab is periodic in its plane, so two bonded atoms may be printed a cell apart. The minima and saddles are r²SCAN+rVV10's.", "the path's start": "Ga3 0.94 1.63 16.46; Ga6 3.70 3.22 16.46; N13 1.84 0.00 15.72; N15 -0.92 1.60 15.72; N16 4.66 1.63 15.72; N17 1.86 3.22 15.72; N20 4.66 4.82 15.72; H125 3.73 3.22 18.01; H126 0.93 1.60 18.01", "the saddle": "Ga3 0.91 1.62 16.46; Ga6 3.72 3.25 16.47; N13 1.85 -0.01 15.73; N15 -0.96 1.59 15.71; N16 4.67 1.62 15.73; N17 1.86 3.22 15.74; N20 4.68 4.85 15.71; H125 2.94 2.13 18.52; H126 2.27 1.73 18.53", "the path's end": "Ga3 0.97 1.64 16.47; Ga6 3.68 3.20 16.47; N13 1.86 -0.01 15.73; N15 -0.92 1.59 15.74; N16 4.67 1.61 15.73; N17 1.85 3.25 15.71; N20 4.67 4.82 15.74; H125 4.12 0.07 18.33; H126 3.45 -0.28 18.33"}, "run_times": ["relaxations with the learned potential PET-MAD and D3(BJ) (126 atoms): 24 s on 8 vCPUs (Intel Xeon).", "search for the step's paths with the learned potential PET-MAD and D3(BJ) (126 atoms): 635 s on 16 vCPUs (AMD EPYC).", "r²SCAN+rVV10 relaxation in our DFT code, with the learned potential PET-MAD choosing the steps, 4 runs (124 to 126 atoms): 129 to 488 s each on 16 vCPUs (AMD EPYC, Intel Xeon).", "r²SCAN+rVV10 single point in our DFT code, with a search for lower electronic states, 8 runs (124 to 126 atoms): 189 to 855 s each on 16 vCPUs (AMD EPYC, Intel Xeon).", "r²SCAN+rVV10 search for saddles and their ends in our DFT code, with the learned potential PET-MAD choosing the steps (126 atoms): 1,987 s on 16 vCPUs (AMD EPYC).", "r²SCAN+rVV10 relaxation of a molecule in our DFT code, with the learned potential PET-MAD choosing the steps (2 atoms): 22 s on 8 vCPUs (AMD EPYC).", "r²SCAN+rVV10 single point of a molecule in our DFT code, with a search for lower electronic states (2 atoms): 31 s on 8 vCPUs (Intel Xeon).", "rev-vdW-DF2 single point of a molecule in our DFT code, with a search for lower electronic states (2 atoms): 37 s on 8 vCPUs (Intel Xeon).", "RPBE single point of a molecule in our DFT code, with a search for lower electronic states (2 atoms): 21 s on 8 vCPUs (Intel Xeon).", "HSE06-D3(BJ) single point of a molecule in our DFT code, with a search for lower electronic states (2 atoms): 34 s on 8 vCPUs (Intel Xeon).", "rev-vdW-DF2 single point in our DFT code, with a search for lower electronic states (126 atoms): 163 s on 16 vCPUs (Intel Xeon 6975P-C).", "RPBE single point in our DFT code, with a search for lower electronic states (126 atoms): 74 s on 16 vCPUs (AMD EPYC).", "HSE06-D3(BJ) single point in our DFT code, with a search for lower electronic states (126 atoms): 29 s on one H100.", "rev-vdW-DF2 single points on 3 structures in our DFT code, with a search for lower electronic states (126 atoms): 741 s on 16 vCPUs (AMD EPYC).", "RPBE single points on 3 structures in our DFT code, with a search for lower electronic states (126 atoms): 511 s on 16 vCPUs (AMD EPYC).", "HSE06-D3(BJ) single points on 3 structures in our DFT code, with a search for lower electronic states (126 atoms): 75 s on one H100.", "r²SCAN+rVV10 force constants by finite differences in our DFT code, 4 runs (124 to 126 atoms): 1,147 to 7,142 s each on 16 vCPUs (AMD EPYC, Intel Xeon).", "r²SCAN+rVV10 force constants by finite differences in our DFT code (2 atoms): 84 s on 8 vCPUs (Intel Xeon)."]}